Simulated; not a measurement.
{"formula": "ZnS", "space_group": "F-43m", "property": "Seebeck coefficient against doping and temperature", "of": {"carriers": "electrons"}, "method": {"name": "Boltzmann equation at a constant relaxation time, on r²SCAN's bands with spin–orbit coupling", "program": "The DFT code and BoltzTraP2 26.3.1", "known_error": "In our only tests with gaps over 1 eV in r²SCAN, on three oxides and TiCoSb, whose gaps reach 2.2 eV, it fell short of all 14 measured coefficients, typically by a third."}, "notes": ["BoltzTraP2 interpolated the bands from 149 k-points that symmetry leaves distinct, and misses further points near the edges by about 1 meV.", "Each mass is that of one parabolic band with as many electrons and the same conductivity or Seebeck coefficient.", "While one sign of carrier conducts, the coefficient depends on how the relaxation time changes with energy, and not on its length. The second set of values has scattering in proportion to the density of states, which in doped crystals missed measurements by more, nearly always falling short, and sometimes had the wrong sign.", "The highest power factor is sought among the dopings of 10¹⁷ to 10²¹ per cm³ that give the coefficient the carriers' own sign, and leave the Fermi level within 0.5 eV of the gap.", "Doping only moves the Fermi level in the static crystal's bands, which is crude at 10²¹ per cm³. Phonon drag and polarons are left out, and whether the crystal can be so doped or so heated isn't calculated.", "The remaining notes are on the crystal's structure and ground state.", "The gap in r²SCAN is typically 20 to 30% too narrow, by our tests."], "caution": "Some of these results are doubtful; see the notes after them.", "values": {"net_doping_per_cm3": [1e+18, 1e+19, 1e+20, 1e+21], "seebeck_coefficient_microvolt_per_K": {"300 K": [-287, -116, -31, null], "600 K": [-377, -190, -60, null], "900 K": [-432, -240, -89, null]}, "seebeck_coefficient_with_scattering_by_density_of_states_microvolt_per_K": {"300 K": [-237, -79, -12, null], "600 K": [-324, -142, -27, null], "900 K": [-376, -186, -44, null]}, "conductivity_over_relaxation_time_1e18_per_ohm_m_s": {"300 K": [0.14, 1.3, 11, null], "600 K": [0.13, 1.3, 11, null], "900 K": [0.12, 1.2, 10, null]}, "fermi_level_above_the_conduction_band_bottom_eV": {"300 K": [-0.02, 0.08, 0.34, null], "600 K": [-0.09, 0.05, 0.34, null], "900 K": [-0.19, 0.0, 0.32, null]}, "conductivity_mass_in_electron_masses": {"300 K": [0.21, 0.21, 0.26, null], "600 K": [0.22, 0.22, 0.27, null], "900 K": [0.23, 0.24, 0.28, null]}, "seebeck_mass_in_electron_masses": {"300 K": [0.2, 0.2, 0.22, null], "600 K": [0.2, 0.2, 0.22, null], "900 K": [0.21, 0.21, 0.22, null]}, "highest_power_factor_over_relaxation_time_1e10_W_per_m_K2_s": {"300 K": 1.8, "600 K": 4.9, "900 K": 8.8}, "doping_at_that_power_factor_per_cm3": {"300 K": 8e+18, "600 K": 2e+19, "900 K": 4e+19}, "seebeck_coefficient_at_that_power_factor_microvolt_per_K": {"300 K": -133, "600 K": -136, "900 K": -135}, "gap_of_these_bands_eV": 2.68}, "structure": {"cell": {"a": 5.39}, "sites": [["Zn", "4a", 0, 0, 0], ["S", "4c", 0.25, 0.25, 0.25]], "relaxed_in": "r²SCAN", "starting_structure": "a measured one from the Crystallography Open Database"}, "ground_state": {"method": "r²SCAN", "program": "dft", "energy_above_hull_meV_per_atom": 0, "magnetic_order": "none"}, "notes_on_the_results": {"notes": ["The bands have a gap of 2.68 eV, against a gap of 2.70 eV without spin–orbit coupling.", "Within 0.3 eV of their bottom, the conduction bands have minima at Γ (one valley).", "A null Seebeck coefficient at one doping is where the Fermi level would lie over 0.5 eV beyond the gap, which wasn't calculated."]}, "run_times": {"this_property": ["r²SCAN+SOC single point with band energies, 4 runs (2 atoms, 6×6×6 k-mesh): from 4 s (bands at 2 k-points) to 7 s (bands at 73 k-points) on 4 vCPUs (Intel Xeon), summing to 22 s.", "BoltzTraP2, band interpolation and Boltzmann transport (2 atoms, 8 bands, 149 irreducible k-points): 23 s on 4 vCPUs (AMD EPYC).", "BoltzTraP2, band interpolation and search for valleys (2 atoms, 8 bands, 149 irreducible k-points): 34 s on 4 vCPUs (AMD EPYC).", "Together these used 5.3 vCPU-minutes."]}}